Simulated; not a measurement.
{"formula": "SnGe2O6", "space_group": "C2/c", "property": "Seebeck coefficient against doping and temperature", "of": {"carriers": "electrons"}, "method": {"name": "Boltzmann equation at a constant relaxation time, on r²SCAN's bands with spin–orbit coupling", "program": "The DFT code and BoltzTraP2 26.3.1", "known_error": "In our only tests with gaps over 1 eV in r²SCAN, on three oxides and TiCoSb, whose gaps reach 2.2 eV, it fell short of all 14 measured coefficients, typically by a third."}, "notes": ["BoltzTraP2 interpolated the bands from 179 k-points that symmetry leaves distinct, and misses further points near the edges by about 1 meV.", "Each mass is that of one parabolic band with as many electrons and the same conductivity or Seebeck coefficient.", "The values without an axis are for grains of all orientations side by side. In so low a symmetry the axes are the conductivity's principal ones, which are found anew at each doping and temperature.", "While one sign of carrier conducts, the coefficient depends on how the relaxation time changes with energy, and not on its length. The second set of values has scattering in proportion to the density of states, which in doped crystals missed measurements by more, nearly always falling short, and sometimes had the wrong sign.", "The highest power factor is sought among the dopings of 10¹⁷ to 10²¹ per cm³ that give the coefficient the carriers' own sign, and leave the Fermi level within 0.5 eV of the gap.", "Doping only moves the Fermi level in the static crystal's bands, which is crude at 10²¹ per cm³. Phonon drag and polarons are left out, and whether the crystal can be so doped or so heated isn't calculated.", "The remaining notes are on the crystal's structure and ground state.", "The gap in r²SCAN is typically 20 to 30% too narrow, by our tests."], "caution": "Some of these results are doubtful; see the notes after them.", "structure": {"cell": {"a": 9.994, "b": 9.06, "c": 5.605, "beta": 109.53}, "sites": [["Sn", "4e", 0, 0.1014, 0.25], ["Ge", "8f", 0.1979, 0.4127, 0.2429], ["O", "8f", 0.1125, 0.07, 0.6367], ["O", "8f", 0.1306, 0.4908, 0.4617], ["O", "8f", 0.1507, 0.2291, 0.2036]], "relaxed_in": "r²SCAN", "starting_structure": "a calculated one from the Materials Project"}, "values": {"net_doping_per_cm3": [1e+18, 1e+19, 1e+20, 1e+21], "seebeck_coefficient_microvolt_per_K": {"300 K": [-357, -172, -49, null], "600 K": [-448, -254, -94, null], "900 K": [-502, -306, -131, null]}, "seebeck_coefficient_with_scattering_by_density_of_states_microvolt_per_K": {"300 K": [-308, -131, -29, null], "600 K": [-398, -207, -60, null], "900 K": [-450, -255, -88, null]}, "seebeck_coefficient_by_axis_microvolt_per_K": {"best conducting": {"300 K": [-357, -172, -49, null], "600 K": [-448, -254, -94, null], "900 K": [-502, -306, -131, null]}, "second": {"300 K": [-358, -172, -50, null], "600 K": [-448, -254, -94, null], "900 K": [-502, -306, -132, null]}, "third": {"300 K": [-357, -172, -49, null], "600 K": [-447, -254, -94, null], "900 K": [-501, -305, -130, null]}}, "conductivity_over_relaxation_time_1e18_per_ohm_m_s": {"300 K": [0.08, 0.79, 7.3, null], "600 K": [0.077, 0.76, 7.2, null], "900 K": [0.074, 0.74, 7.0, null]}, "conductivity_over_relaxation_time_by_axis_1e18_per_ohm_m_s": {"best conducting": {"300 K": [0.086, 0.86, 7.9, null], "600 K": [0.083, 0.83, 7.8, null], "900 K": [0.08, 0.8, 7.6, null]}, "second": {"300 K": [0.079, 0.78, 7.2, null], "600 K": [0.076, 0.75, 7.1, null], "900 K": [0.073, 0.73, 6.9, null]}, "third": {"300 K": [0.074, 0.73, 6.7, null], "600 K": [0.071, 0.71, 6.6, null], "900 K": [0.069, 0.68, 6.4, null]}}, "fermi_level_above_the_conduction_band_bottom_eV": {"300 K": [-0.04, 0.03, 0.21, null], "600 K": [-0.14, -0.01, 0.2, null], "900 K": [-0.26, -0.07, 0.18, null]}, "conductivity_mass_in_electron_masses": {"300 K": [0.35, 0.36, 0.39, null], "600 K": [0.37, 0.37, 0.39, null], "900 K": [0.38, 0.38, 0.4, null]}, "seebeck_mass_in_electron_masses": {"300 K": [0.35, 0.35, 0.36, null], "600 K": [0.35, 0.35, 0.36, null], "900 K": [0.36, 0.36, 0.36, null]}, "highest_power_factor_over_relaxation_time_1e10_W_per_m_K2_s": {"300 K": 2.4, "600 K": 6.7, "900 K": 12}, "doping_at_that_power_factor_per_cm3": {"300 K": 2e+19, "600 K": 5e+19, "900 K": 9e+19}, "seebeck_coefficient_at_that_power_factor_microvolt_per_K": {"300 K": -130, "600 K": -134, "900 K": -136}, "gap_of_these_bands_eV": 3.06}, "ground_state": {"method": "r²SCAN", "program": "dft", "energy_above_hull_meV_per_atom": 78, "magnetic_order": "none"}, "notes_on_the_results": {"notes": ["The bands have a gap of 3.06 eV, against a gap of 3.06 eV without spin–orbit coupling.", "Within 0.3 eV of their bottom, the conduction bands have minima at Γ (one valley).", "A null Seebeck coefficient at one doping is where the Fermi level would lie over 0.5 eV beyond the gap, which wasn't calculated."]}, "run_times": {"this_property": ["r²SCAN+SOC single point with band energies, 2 runs (18 atoms, 36 k-points): 17 s (bands at 51 k-points) and 39 s (bands at 122 k-points) on 16 vCPUs (AMD EPYC).", "r²SCAN+SOC single point with band energies (18 atoms, 36 k-points, bands at 46 k-points): 3 s on one H100 GPU.", "BoltzTraP2, band interpolation and Boltzmann transport (18 atoms, 14 bands, 179 irreducible k-points): 8 s on 4 vCPUs (AMD EPYC).", "BoltzTraP2, band interpolation and search for valleys (18 atoms, 14 bands, 179 irreducible k-points): 4 s on 4 vCPUs (AMD EPYC).", "Together these used 16 vCPU-minutes and 3 s of an H100."]}}